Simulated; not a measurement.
{"formula": "Th7Rh3", "space_group": "P6_3mc", "property": "relaxed structure and ground state", "method": {"name": "vdW-DF2", "program": "VASP 6.6.1", "in_general": "The crystal is relaxed with density functional theory in VASP, a plane-wave PAW code, using vdW-DF2, a nonlocal van der Waals functional, with spin. DFT starts from a learned potential's guess (PET-MAD or PET-OMat) where that lies near the starting structure, and from the starting structure too where the guess goes far. A few collinear magnetic orders are tried wherever a moment survives, and the relaxation keeps the starting symmetry unless such an order lowers it. All this is at 0 K, for perfectly ordered crystals, without zero-point energy, spin–orbit coupling or a Hubbard U. VASP gives the energies, forces and stresses, and our own optimiser moves the atoms and the cell, with the stress corrected for the finite cutoff."}, "notes": ["Thorium has no stable isotope, so this crystal is radioactive."], "structure": {"cell": {"a": 10.367, "c": 6.528}, "sites": [["Th", "2b", "1/3", "2/3", 0], ["Th", "6c", 0.128, 0.872, 0.1703], ["Th", "6c", 0.4565, 0.5435, 0.4783], ["Rh", "6c", 0.186, 0.814, 0.7348]], "relaxed_in": "vdW-DF2", "starting_structure": "a measured one from the Crystallography Open Database", "before_relaxation": {"space_group": "P6_3mc", "cell": {"a": 10.028, "c": 6.293}, "sites": [["Th", "2b", "1/3", "2/3", 0], ["Th", "6c", 0.126, 0.874, 0.19], ["Th", "6c", 0.456, 0.544, 0.47], ["Rh", "6c", 0.185, 0.815, 0.75]]}}, "values": {"volume_Å3_per_atom": 30.38, "density_g_per_cm3": 10.57, "formation_energy_eV_per_atom": -0.652, "band_gap_eV": 0.0, "magnetic_order": "none"}, "measured": ["Measured at an unlisted temperature: a = 10.028 Å and c = 6.293 Å (Ferro and Rambaldi, Acta Crystallographica 14, 1094, 1961; COD 2310902). The relaxed volume is 10.9% larger. In the measured cell, the relaxed fractional coordinates put every atom within 0.11 Å of its measured place."], "notes_on_the_results": {"notes": ["Relaxed Th₇Rh₃: space group P6_3mc, 20 atoms in the primitive cell, 30.38 Å³ per atom, 10.57 g/cm³", "Neighbours: Th1 has 3 Rh at 3.16 Å and 9 Th (3 at 3.78, 3 at 3.83 and 3 at 3.85 Å). Th2 has 4 Rh (2 at 2.99, 1 at 3.03 and 1 at 3.83 Å) and 11 Th at 3.79 to 3.99 Å. Th3 has 4 Rh (2 at 2.97 and 2 at 3.71 Å, the nearest two 101° apart) and 10 Th at 3.62 to 3.94 Å. Rh has 9 Th (6 at 2.97 to 3.16 and 3 at 3.71 to 3.83 Å).", "Formation energy: −0.652 eV per atom, from fcc Th (space group Fm-3m) and fcc Rh (space group Fm-3m).", "Magnetism: no moments. No lower state came from starting with parallel spins.", "Band gap (vdW-DF2): none, so it is a metal. The density of states at the Fermi level, averaged over about 0.1 eV, is 1.25 per eV per atom."]}, "run_times": {"this_calculation": ["VASP, vdW-DF2 single point, 4 runs (20 atoms): from 2.3 min (12 k-points, spin-polarised, light settings) to 7.7 min (96 k-points) on 32 vCPUs, summing to 17 min.", "The learned potential PET-OMat, finite-difference Hessian to precondition DFT's relaxation (20 atoms): 11 s on 4 vCPUs (AMD EPYC).", "VASP, vdW-DF2 relaxation (20 atoms, 45 k-points, 7 steps): 21 min on 32 vCPUs (AMD EPYC).", "VASP, vdW-DF2 single point with band energies (20 atoms, 96 k-points, bands at 45 k-points): 15 min on 32 vCPUs (AMD EPYC).", "Together these used 29 vCPU-hours."]}}